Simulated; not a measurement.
{"formula": "La4O4(PO4)Cl", "space_group": "Pmn2_1", "property": "spin–orbit splittings at the band edges", "method": {"name": "r²SCAN with spin–orbit coupling", "program": "dft", "known_error": "In our tests on 11 semiconductors with no atom heavier than tellurium, r²SCAN's split-off energies were typically 5% under the measured ones (in Carrier and Wei, arXiv:cond-mat/0403409), while its gaps are usually too narrow, and its spin splittings have had only one test against measurement (Sakano et al., arXiv:1205.3005)."}, "notes": ["The bands, and so the gap, were made self-consistent with spin–orbit coupling, with no atom moved.", "Coordinates of k are in the reciprocal axes of the conventional cell.", "The remaining notes are on the crystal's structure and ground state.", "The gap in r²SCAN is typically 20 to 30% too narrow, by our tests."], "caution": "The crystal's structure or ground state is in some doubt; see the notes after the results.", "values": {"r²SCAN_gap_without_the_coupling_eV": 4.91, "r²SCAN_gap_with_the_coupling_eV": 4.92, "valence_top_at": "zone-boundary point k = (0, 0.5, 0)", "conduction_bottom_at": "Γ", "valence_spin_splitting_meV": 0, "valence_spin_splitting_coefficient_α_eV_Å": "under 0.05", "conduction_spin_splitting_meV": 0, "conduction_spin_splitting_coefficient_α_eV_Å": "under 0.05"}, "structure": {"cell": {"a": 13.369, "b": 5.973, "c": 5.772}, "sites": [["La", "4b", 0.1595, 0.0147, 0], ["La", "4b", 0.1644, 0.4922, 0.4875], ["P", "2a", 0, 0.5468, 0.9725], ["O", "2a", 0, 0.5738, 0.7065], ["O", "2a", 0, 0.7842, 0.0828], ["O", "4b", 0.0935, 0.4199, 0.0548], ["O", "4b", 0.2362, 0.7603, 0.7467], ["O", "4b", 0.2465, 0.7539, 0.2413], ["Cl", "2a", 0, 0.0921, 0.5422]], "relaxed_in": "r²SCAN", "starting_structure": "a guess, made by putting other elements into another crystal's structure, and relaxing or resizing it with learned potentials"}, "ground_state": {"method": "r²SCAN", "program": "dft", "energy_above_hull_meV_per_atom": 24, "magnetic_order": "none"}, "notes_on_the_results": {"notes": ["Without the coupling, neither edge is a threefold level that lies clear of the other bands, so no split-off energy is given.", "Spins at the valence edge: the band's two branches lie within 1 meV of each other. Near the zone-boundary point k = (0, 0.5, 0) they have no splitting that is linear in k, or one with a coefficient under 0.05 eV Å. The fit gives about 0.027, which is too small to be resolved here.", "Spins at the conduction edge: the band's two branches lie within 1 meV of each other. Near Γ they have no splitting that is linear in k, or one with a coefficient under 0.05 eV Å. The fit gives about 0.007, which is too small to be resolved here.", "The remaining notes are on the crystal's structure and ground state.", "The crystal's relaxation moved far from the starting structure.", "The crystal lies 24 meV per atom above another structure of this formula, in space group P2_1/c."]}, "run_times": {"this_property": ["r²SCAN+SOC single point with band energies (28 atoms, 24 k-points, with a search for the band edges over many further k-points): 4.4 min on 16 vCPUs (Intel Xeon)."]}}